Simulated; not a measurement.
{"formula": "ZrC", "space_group": "Fm-3m", "property": "sound speeds, the Debye temperature, and rough estimates of the thermal conductivity", "method": {"name": "Christoffel's equation for sound, starting from the crystal as relaxed in revPBE", "program": "dft", "run_in": "revPBE", "by_quantity": ["Debye temperature, longitudinal speed of sound, transverse speed of sound: revPBE, from the elastic constants"], "in_general": "The elastic constants, from strained cells in the ground state's own method, give the speeds and the Debye temperature. Cahill's model gives the conductivity of a glass, and Slack's formula a rough one for the crystal, with no scattering calculated and the anharmonicity guessed from Poisson's ratio. In our test on 51 measured crystals, with r²SCAN's elastic constants, Slack's was typically off by a factor of 2.6, either way. The ground state's own program gives the stresses. Our own scripts fit the elastic constants to them, and apply the published formulas."}, "structure": {"cell": {"a": 4.726}, "sites": [["Zr", "4a", 0, 0, 0], ["C", "4b", 0.5, 0.5, 0.5]], "relaxed_in": "revPBE", "starting_structure": "a measured one from the Crystallography Open Database"}, "values": {"longitudinal_sound_speed_of_a_polycrystal_in_km/s": 8.11, "shear_sound_speed_of_a_polycrystal_in_km/s": 4.94, "Debye_mean_of_the_sound_speeds_in_km/s": 5.45, "highest_sound_speed_in_any_direction_in_km/s": 8.27, "lowest_sound_speed_in_any_direction_in_km/s": 4.81, "acoustic_impedance_of_a_polycrystal_in_MRayl": 52.7, "Debye_temperature_from_the_elastic_constants_in_K": 687, "least_lattice_thermal_conductivity_at_300_K_by_Cahill's_model_in_W/(m_K)": 1.36, "lattice_thermal_conductivity_at_300_K_by_Slack's_formula_in_W/(m_K)": null}, "notes_on_the_results": {"notes": ["Sound, from the elastic constants by the DFT code's revPBE: in a polycrystal 8.11 km/s lengthwise and 4.94 in shear, from a bulk modulus of 216 GPa, a shear modulus of 158 GPa and a density of 6.50 g/cm³. Its acoustic impedance is 52.7 MRayl.", "The three waves' speeds in km/s are 8.27, 4.81 and 4.81 along a. Over all directions they range from 4.81 to 8.27.", "Debye temperature: 687 K, from a mean speed of 5.45 km/s, which is over the single crystal's directions and weights the slowest waves most.", "Cahill's model gives 1.36 W/(m K) at 300 K for the conductivity that its lattice would have as a glass, which is roughly the least that it could have.", "In revPBE it is a metal, whose electrons carry and scatter heat, so Slack's estimate is left out."]}, "run_times": {"this_calculation": ["revPBE relaxation in a fixed cell for the elastic constants, 2 runs (2 atoms, 24×24×24 k-mesh, 1 step): 3 s each on 16 vCPUs (Intel Xeon)."]}}